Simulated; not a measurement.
{"formula": "Mn7(PO4)6", "space_group": "P-1", "property": "band gap", "method": {"name": "HSE06, without phonons or spin–orbit coupling", "program": "dft", "known_error": "In our tests on 44 magnetic insulators of 3d metals, HSE06 missed the measured gap, mostly an edge of absorption, by 0.7 eV on average, and was usually too wide."}, "notes": ["The least direct gap is taken within one spin.", "HSE06's band edges were sought on its k-mesh, at points where the ground state's bands lie at or near their edges, and where its own levels pointed to a narrower gap. So a place that symmetry doesn't fix is usually taken from those bands, and is only rough.", "HSE06 can hold up moments and open a false gap in a compound that is really a metal, as many with one d electron or a mixed valence are.", "Coordinates of k are in the reciprocal axes of the conventional cell.", "The remaining notes are on the crystal's structure and ground state.", "r²SCAN+U can choose the wrong magnetic order, or give one to a crystal that really has none."], "caution": "The crystal's structure or ground state is in some doubt; see the notes after the results.", "values": {"band_gap_eV": 1.79, "gap_type": "indirect", "valence_top_at": "near k = (−0.52, 0.3, 0.4)", "conduction_bottom_at": "Γ", "least_direct_gap_eV": 2.01, "least_direct_gap_at": "near k = (0.01, 0.1, 0.07)", "sizes_of_the_largest_moments_within_atomic_spheres_μB": {"Mn": 4.33}}, "structure": {"cell": {"a": 6.337, "b": 8.335, "c": 9.148, "alpha": 100.46, "beta": 108.38, "gamma": 103.18}, "sites": [["Mn", "1a", 0, 0, 0], ["Mn", "2i", 0.0631, 0.7543, 0.544], ["Mn", "2i", 0.2689, 0.8007, 0.2546], ["Mn", "2i", 0.3659, 0.4457, 0.1069], ["P", "2i", 0.1092, 0.6115, 0.8518], ["P", "2i", 0.2376, 0.1641, 0.7733], ["P", "2i", 0.392, 0.2248, 0.3654], ["O", "2i", 0.0186, 0.2041, 0.6654], ["O", "2i", 0.1019, 0.6113, 0.6835], ["O", "2i", 0.1156, 0.5217, 0.1606], ["O", "2i", 0.1454, 0.7821, 0.9625], ["O", "2i", 0.2246, 0.9807, 0.7141], ["O", "2i", 0.2279, 0.2008, 0.9433], ["O", "2i", 0.2413, 0.2572, 0.4621], ["O", "2i", 0.2731, 0.0511, 0.2377], ["O", "2i", 0.3123, 0.5347, 0.9222], ["O", "2i", 0.3678, 0.771, 0.5135], ["O", "2i", 0.4414, 0.369, 0.2867], ["O", "2i", 0.461, 0.2841, 0.7747]], "relaxed_in": "r²SCAN+U (U = 1.7 eV on Mn)", "starting_structure": "a calculated one from the Materials Project"}, "ground_state": {"method": "r²SCAN+U", "program": "dft", "energy_above_hull_meV_per_atom": 5, "band_gap_eV": 0.53, "magnetic_order": "ferrimagnetic", "kind_of_order_is_decided_in_this_method": false}, "notes_on_the_results": {"notes": ["Both edges belong to the majority spin.", "The remaining notes are on the crystal's structure and ground state.", "The magnetic order is undecided, since the lowest states are too close to rank with confidence.", "The gap depends on the order: in r²SCAN+U and on the same k-points, another state, with opposed spins and no net moment, has a gap that is 0.31 eV wider."]}, "run_times": {"this_property": ["HSE06 single point with band energies (37 atoms, 18 k-points, bands at 8 k-points, spin-polarised): 1.7 min on 16 vCPUs (AMD EPYC)."]}}